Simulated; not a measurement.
{"formula": "Sr2CaLaSe4", "space_group": "P2/m", "property": "relaxed structure and formation energy", "method": {"name": "r²SCAN+rVV10", "program": "dft"}, "notes": ["A learned potential took the relaxation's first steps, and DFT finished it. No distortion of lower symmetry was looked for, except any that an order of spins or orbitals brings, so the crystal may be unstable against one.", "The hull is built from a list of measured and predicted phases of these elements, in the same method. Most of those were relaxed by a learned potential and then loosely by DFT, which in a few left the potential's cell as it was.", "The states at the Fermi level are averaged over about 0.1 eV.", "A label such as Sr1 counts that element's sites, in the structure's order.", "Our list of phases has no other structure of this formula, so none was compared."], "structure": {"cell": {"a": 7.479, "b": 4.305, "c": 7.51, "beta": 109.39}, "sites": [["Sr", "1a", 0, 0, 0], ["Sr", "1e", 0.5, 0.5, 0], ["Ca", "1f", 0, 0.5, 0.5], ["La", "1g", 0.5, 0, 0.5], ["Se", "2m", 0.2429, 0, 0.7388], ["Se", "2n", 0.2483, 0.5, 0.2572]], "relaxed_in": "r²SCAN+rVV10", "before_relaxation": {"source": "a calculated one from the Alexandria database", "space_group": "P2/m", "cell": {"a": 7.531, "b": 4.344, "c": 7.565, "beta": 109.38}, "sites": [["Sr", "1a", 0, 0, 0], ["Sr", "1e", 0.5, 0.5, 0], ["Ca", "1f", 0, 0.5, 0.5], ["La", "1g", 0.5, 0, 0.5], ["Se", "2m", 0.2436, 0, 0.7383], ["Se", "2n", 0.2497, 0.5, 0.2585]]}}, "values": {"formation_energy_eV_per_atom": -2.303, "energy_above_hull_meV_per_atom": 43, "cohesive_energy_eV_per_atom": 4.95, "band_gap_eV": 0.0, "states_at_fermi_level_per_eV_per_atom": 0.26, "unenhanced_sommerfeld_coefficient_mJ_per_K2_per_mol_of_atoms": 0.62, "density_g_per_cm3": 4.88, "volume_Å3_per_atom": 28.51, "magnetic_order": "none", "dimensions_of_bonding": 3, "is_polar": false, "nearest_neighbours_Å": {"Ca–Se": 3.0, "La–Se": 3.03, "Sr–Se": 3.07}, "neighbours": {"Sr1": "6 Se (4 at 3.07 and 2 at 3.08 Å) [SrSe₆ octahedron]", "Sr2": "6 Se at 3.11 Å [SrSe₆ octahedron]", "Ca": "6 Se at 3.00 Å [CaSe₆ octahedron]", "La": "6 Se (2 at 3.03 and 4 at 3.04 Å) [LaSe₆ octahedron]", "Se1": "2 Ca at 3.00 Å, 1 La at 3.03 Å and 3 Sr (1 at 3.08 and 2 at 3.11 Å)", "Se2": "1 Ca at 3.00 Å, 2 La at 3.04 Å and 3 Sr (2 at 3.07 and 1 at 3.11 Å)"}, "lowest_mixture_of_other_formulas": [{"formula": "SrSe", "space_group": "Fm-3m", "share_of_atoms": 0.5, "formation_energy_eV_per_atom": -2.388, "structure_is_from": "the Materials Project"}, {"formula": "CaSe", "space_group": "Fm-3m", "share_of_atoms": 0.25, "formation_energy_eV_per_atom": -2.337, "structure_is_from": "the Materials Project"}, {"formula": "LaSe", "space_group": "Fm-3m", "share_of_atoms": 0.25, "formation_energy_eV_per_atom": -2.274, "structure_is_from": "the Materials Project"}], "energy_above_that_mixture_meV_per_atom": 43}, "notes_on_the_results": {"notes": ["Through its 6 Se, Sr1 shares edges with 6 Sr, 4 Ca and 2 La, and corners with 6 La. Through its 6 Se, Sr2 shares edges with 6 Sr, 2 Ca and 4 La, and corners with 6 Ca. Through its 6 Se, Ca shares edges with 6 Sr, 2 Ca and 4 La, and corners with 6 Sr. Through its 6 Se, La shares edges with 6 Sr, 4 Ca and 2 La, and corners with 6 Sr.", "The formation energy is relative to fcc Sr (ferromagnetic in r²SCAN+rVV10, unlike the real metal; the moments lower that metal by about 8 meV per Sr atom), fcc Ca, double hcp La and trigonal Se.", "No lower state came from starting with parallel or opposed spins."], "on_the_method": {"known_error": "On compounds with a large volume per atom in our tests, it missed measured formation enthalpies by 0.06 eV per atom and volumes by 1.7% on average. Its competing phases and elements may have used any of our builds. Put on one zero, their energies agreed within 0.13 meV per atom in nine of ten, but about one magnetic run in fifty ended in another state."}}, "run_times": {"relaxation_and_ground_state": ["The learned potential PET-MAD, first guess at the structure, which DFT may not use (8 atoms): 13 s on 4 vCPUs (AMD EPYC).", "r²SCAN+rVV10 single point, 2 runs (8 atoms): 13 s (48 k-points, spin-polarised) and 13 s (128 k-points, light settings) on 4 vCPUs (AMD EPYC).", "r²SCAN+rVV10 single point, 8 runs: from 9 s (8 atoms, 128 k-points, spin-polarised, light settings) to 14 s (16 atoms, 4×4×4 k-mesh, spin-polarised, light settings) on 16 vCPUs (AMD EPYC), summing to 89 s.", "r²SCAN+rVV10 relaxation (8 atoms, 168 k-points, 4 steps): 14 s on 16 vCPUs (AMD EPYC).", "r²SCAN+rVV10 single point with band energies (8 atoms, 224 k-points, bands at 311 k-points): 15 s on 16 vCPUs (AMD EPYC).", "Together these used 34 vCPU-minutes."]}}